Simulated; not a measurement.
{"formula": "BeAlSiO4(OH)", "space_group": "P2_1/c", "property": "the elastic constants, and the bulk, shear and Young's moduli", "method": {"name": "small strains, starting from the crystal as relaxed in r²SCAN", "program": "VASP 6.6.1", "run_in": "r²SCAN", "as_run": ["VASP strained the relaxed crystal, in r²SCAN."], "in_general": "The cell is strained slightly along each independent direction, its atoms are relaxed, and the elastic constants are read from the stresses, in the ground state's own method and magnetic order. The moduli are Hill's means for a dense polycrystal at 0 K. They say how a perfect crystal gives at first, and nothing of when it yields or breaks. Our DFT code, VASP or ABINIT gives the forces and stresses, and our own scripts fit the constants to them. Outside our DFT code they also relax the atoms, and they correct VASP's stress for its cutoff."}, "notes": ["VASP strained the relaxed crystal, in r²SCAN."], "structure": {"cell": {"a": 4.629, "b": 14.327, "c": 4.78, "beta": 100.27}, "sites": [["Be", "4e", 0.0433, 0.1988, 0.3266], ["Al", "4e", 0.4574, 0.5549, 0.2486], ["H", "4e", 0.5129, 0.2043, 0.4778], ["Si", "4e", 0.0364, 0.6002, 0.6769], ["O", "4e", 0.0266, 0.7001, 0.8431], ["O", "4e", 0.1519, 0.6228, 0.3788], ["O", "4e", 0.2632, 0.5322, 0.8815], ["O", "4e", 0.2893, 0.0532, 0.8992], ["O", "4e", 0.3793, 0.168, 0.3418]], "relaxed_in": "r²SCAN", "starting_structure": "a measured one from the Crystallography Open Database"}, "values": {"bulk_modulus_in_GPa": 158, "shear_modulus_in_GPa": 101, "Young's_modulus_in_GPa": 249}, "notes_on_the_results": {"notes": ["Elastic constants in GPa (atoms relaxed under strains of about 1%, x along a and y in the plane of a and b): C₁₁ = 298, C₁₂ = 87.4, C₁₃ = 105, C₂₂ = 263, C₂₃ = 81.4, C₃₃ = 327, C₄₄ = 108, C₅₅ = 115, C₆₆ = 82.9, C₁₅ = 16.8, C₂₅ = 16.1, C₃₅ = −10.2, C₄₆ = 12.7.", "A polycrystal, by Hill's mean: bulk modulus 158 GPa, shear modulus 101 GPa, Young's modulus 249 GPa, Poisson's ratio 0.24."]}, "run_times": {"this_calculation": ["The learned potential PET-OMat, finite-difference Hessian to precondition DFT's relaxation, 9 runs (36 atoms): 11 to 16 s each on 4 vCPUs (AMD EPYC), summing to 2.0 min.", "VASP, r²SCAN relaxation in a fixed cell for the elastic constants, 5 runs (36 atoms, 72 k-points): from 9.9 min (2 steps) to 23 min (5 steps) on 16 vCPUs, summing to 79 min.", "VASP, r²SCAN relaxation in a fixed cell for the elastic constants, 4 runs (36 atoms, 72 k-points): from 10 min (5 steps) to 19 min (7 steps) on 32 vCPUs, summing to 67 min.", "Together these used 57 vCPU-hours."]}}